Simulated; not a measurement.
{"series": "Ru(chd)* + O* → Ru(cyclo[CH2CHCHCHCHCH])* + OH* (chd is 1,3-cyclohexadiene, C6H8), on the clean faces of conductors", "what_changes": "the face", "about": "These values are gathered from the members' own records, and the series may have further members that aren't given here. A pair of members is compared in the methods that have both. The methods disagree on it if two put it in opposite orders, each by more than any stated margin, and it's otherwise too close to tell if one is within that margin. Signs are counted likewise. A percentage is null where the mean size is within the margin. Agreement between methods doesn't show that they're right.", "quantities": [{"quantity": "the reaction's energy, in eV", "methods_and_checks": ["Plane-wave PAW DFT. rev-vdW-DF2 made the structures and vibrations, from starts that learned potentials proposed, and r²SCAN+rVV10, optB88-vdW and RPBE are single points on those structures. optB88-vdW is close kin to rev-vdW-DF2, so their agreement shows little, and RPBE has no dispersion, so it binds large fragments too weakly. A star marks what is adsorbed. Each fragment is alone in its cell on a clean face, where a film that grows is crowded and rough. Energies are electronic, with no zero-point energy unless they say so. Against 9 binding energies of H, O and small molecules on Ru, Rh and Ir, derived from measurements, the mean absolute error was 0.33 eV (29% of the mean size) in rev-vdW-DF2, 0.49 (43%) in r²SCAN+rVV10, 0.33 (29%) in optB88-vdW and 0.29 (25%) in RPBE. In rev-vdW-DF2, all of them were too strong. RPBE's error is mostly that of NH₃ and two alkanes, which it binds too weakly or not at all. In rev-vdW-DF2, 7 differences between them of over 0.2 eV (0.61 on average) were 25% off, and 100% had the right sign. So rev-vdW-DF2 missed our pass mark (0.2 eV and 25%, with differences under 50% off and 85% right in sign). Trends between faces are barely tested. No measured case had a halogen, a precursor or a large ligand, or was on Mo or a compound. In all 26 whole reactions that were checked against tabulated enthalpies (of metal halides, carbonyls and RuO₄), all four methods put the way from the gaseous precursor to the film too far uphill, by a mean 1.6 to 1.9 eV a molecule (47% to 57% of the mean size). Their spread doesn't show this error, and how it's shared among the steps is unknown."], "members": [{"member": "Ru(0001)", "rev-vdW-DF2": 0.29, "r²SCAN+rVV10": 0.25, "optB88-vdW": 0.42, "RPBE": 0.93}, {"member": "Ru(10-11)", "note": "Ru(chd)* has a ring that lies on the slab, and holds its Ru by only one carbon, so it's well on the way to splitting. Ru(cyclo[CH2CHCHCHCHCH])* has a ring that lies on the slab, and holds its Ru by only one carbon, so it's well on the way to splitting.", "rev-vdW-DF2": -0.07, "r²SCAN+rVV10": -0.18, "optB88-vdW": 0.04, "RPBE": 0.25}, {"member": "Ru(10-15)", "note": "Ru(cyclo[CH2CHCHCHCHCH])* has a ring that lies on the slab, and holds its Ru by only one carbon, so it's well on the way to splitting.", "rev-vdW-DF2": -0.03, "r²SCAN+rVV10": -0.02, "optB88-vdW": -0.06, "RPBE": -0.08}], "agreement": {"margin": 0.05, "all methods but RPBE": {"on_each_member's_sign": {"agree": 1, "disagree": 0, "too_close_to_tell": 2}, "on_each_pair's_order": {"agree": 2, "disagree": 1}}, "all methods": {"on_each_member's_sign": {"agree": 1, "disagree": 1, "too_close_to_tell": 1}, "on_each_pair's_order": {"agree": 2, "disagree": 1}}, "r²SCAN+rVV10 against rev-vdW-DF2": {"on_each_member's_sign": {"agree": 2, "disagree": 0, "too_close_to_tell": 1}, "on_each_pair's_order": {"agree": 2, "disagree": 0, "too_close_to_tell": 1}, "mean_difference": -0.0467, "mean_absolute_difference_as_percent_of_the_mean_size": 41.0, "mean_absolute_difference_in_changes_between_members_as_percent_of_their_mean_size": 33.3}, "optB88-vdW against rev-vdW-DF2": {"on_each_member's_sign": {"agree": 1, "disagree": 0, "too_close_to_tell": 2}, "on_each_pair's_order": {"agree": 2, "disagree": 0, "too_close_to_tell": 1}, "mean_difference": 0.07, "mean_absolute_difference_as_percent_of_the_mean_size": 69.2, "mean_absolute_difference_in_changes_between_members_as_percent_of_their_mean_size": 44.4}, "RPBE against rev-vdW-DF2": {"on_each_member's_sign": {"agree": 1, "disagree": 1, "too_close_to_tell": 1}, "on_each_pair's_order": {"agree": 2, "disagree": 0, "too_close_to_tell": 1}, "mean_difference": 0.303, "mean_absolute_difference_as_percent_of_the_mean_size": 259.0, "mean_absolute_difference_in_changes_between_members_as_percent_of_their_mean_size": 191.7}}}, {"quantity": "the barrier, as the rise from the reactants to the highest of them, the top and the products, in eV", "methods_and_checks": ["Plane-wave PAW DFT. rev-vdW-DF2 made the structures and vibrations, from starts that learned potentials proposed, and r²SCAN+rVV10, optB88-vdW and RPBE are single points on those structures. optB88-vdW is close kin to rev-vdW-DF2, so their agreement shows little, and RPBE has no dispersion, so it binds large fragments too weakly. A star marks what is adsorbed. Each fragment is alone in its cell on a clean face, where a film that grows is crowded and rough. Energies are electronic, with no zero-point energy unless they say so. Against 15 barriers of small molecules on Ru, Rh, Ir and NiAl, derived from measurements (three are those of functionals that match molecular beams, one of them RPBE), the mean absolute error was 0.41 eV (46% of the mean size) in rev-vdW-DF2, 0.50 (55%) in r²SCAN+rVV10, 0.35 (39%) in optB88-vdW and 0.16 (18%) in RPBE. On average rev-vdW-DF2 put the 7 from the gas 0.56 eV (77%) too low, the 5 splittings on the surface 0.29 eV (31%) too low and the 3 recombinations 0.28 eV (22%) too high. In rev-vdW-DF2, 29 differences between them of over 0.2 eV (0.87 on average) were 58% off, and 86% had the right sign. So rev-vdW-DF2 missed our pass mark (0.2 eV and 25%, with differences under 50% off and 85% right in sign). RPBE met it. Trends between faces are barely tested. No measured case had a halogen, a precursor or a large ligand, or was on Mo or a silicide. In all 26 whole reactions that were checked against tabulated enthalpies (of metal halides, carbonyls and RuO₄), all four methods put the way from the gaseous precursor to the film too far uphill, by a mean 1.6 to 1.9 eV a molecule (47% to 57% of the mean size). Their spread doesn't show this error, and how it's shared among the steps is unknown."], "members": [{"member": "Ru(0001)", "rev-vdW-DF2": 1.32, "r²SCAN+rVV10": 1.42, "optB88-vdW": 1.38, "RPBE": 1.4}, {"member": "Ru(10-11)", "note": "Ru(chd)* has a ring that lies on the slab, and holds its Ru by only one carbon, so it's well on the way to splitting. Ru(cyclo[CH2CHCHCHCHCH])* has a ring that lies on the slab, and holds its Ru by only one carbon, so it's well on the way to splitting.", "rev-vdW-DF2": 1.22, "r²SCAN+rVV10": 1.32, "optB88-vdW": 1.25, "RPBE": 1.01}, {"member": "Ru(10-15)", "note": "Ru(cyclo[CH2CHCHCHCHCH])* has a ring that lies on the slab, and holds its Ru by only one carbon, so it's well on the way to splitting. ", "rev-vdW-DF2": 1.34, "r²SCAN+rVV10": 1.43, "optB88-vdW": 1.39, "RPBE": 1.57}], "agreement": {"margin": 0.05, "all methods but RPBE": {"on_each_member's_sign": {"agree": 3, "disagree": 0}, "on_each_pair's_order": {"agree": 2, "disagree": 0, "too_close_to_tell": 1}}, "all methods": {"on_each_member's_sign": {"agree": 3, "disagree": 0}, "on_each_pair's_order": {"agree": 2, "disagree": 0, "too_close_to_tell": 1}}, "r²SCAN+rVV10 against rev-vdW-DF2": {"on_each_member's_sign": {"agree": 3, "disagree": 0}, "on_each_pair's_order": {"agree": 2, "disagree": 0, "too_close_to_tell": 1}, "mean_difference": 0.0967, "mean_absolute_difference_as_percent_of_the_mean_size": 7.5, "mean_absolute_difference_in_changes_between_members_as_percent_of_their_mean_size": 8.3}, "optB88-vdW against rev-vdW-DF2": {"on_each_member's_sign": {"agree": 3, "disagree": 0}, "on_each_pair's_order": {"agree": 2, "disagree": 0, "too_close_to_tell": 1}, "mean_difference": 0.0467, "mean_absolute_difference_as_percent_of_the_mean_size": 3.6, "mean_absolute_difference_in_changes_between_members_as_percent_of_their_mean_size": 25.0}, "RPBE against rev-vdW-DF2": {"on_each_member's_sign": {"agree": 3, "disagree": 0}, "on_each_pair's_order": {"agree": 2, "disagree": 0, "too_close_to_tell": 1}, "mean_difference": 0.0333, "mean_absolute_difference_as_percent_of_the_mean_size": 13.4, "mean_absolute_difference_in_changes_between_members_as_percent_of_their_mean_size": 366.7}}}]}